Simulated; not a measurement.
{"formula": "YFe3Al9", "space_group": "C2/m", "property": "magnetic moments under pressure", "method": {"name": "r²SCAN, from cells of slightly less and more volume with the shape and atoms relaxed, at 0 K", "program": "dft", "known_error": "In our tests of r²SCAN on three strongly magnetic metals, the net moment's fall with pressure was within 12% of the measured one in two of them, but three times too small in YFe₂, and in 29 crystals whose d ln m/d ln V was 1 or more, another meta-GGA found no magnetic order in half, and typically differed by a factor of two in the rest."}, "notes": ["The remaining notes are on the crystal's structure and ground state.", "r²SCAN can give a metal moments that are too large, or that the real one lacks, and can choose the wrong order."], "values": {"log_moment_slope_with_log_volume": 1.68, "hydrostatic_bulk_modulus_GPa": 112}, "structure": {"cell": {"a": 5.028, "b": 12.497, "c": 6.682, "beta": 111.28}, "sites": [["Y", "2a", 0, 0, 0], ["Fe", "2d", 0, 0.5, 0.5], ["Fe", "4e", 0.25, 0.25, 0], ["Al", "2c", 0, 0, 0.5], ["Al", "8j", 0.0968, 0.3879, 0.2147], ["Al", "8j", 0.1771, 0.1769, 0.3386]], "relaxed_in": "r²SCAN", "starting_structure": "a calculated one from the Materials Project"}, "ground_state": {"method": "r²SCAN", "program": "dft", "energy_above_hull_meV_per_atom": 0, "magnetic_order": "ferromagnetic"}, "notes_on_the_results": {"notes": ["With 2% less and more volume (steps of 0.02 in ln V), and the shape and atoms relaxed, in the same magnetic order, the pressure changes by +2.33 and −2.16 GPa, which is a bulk modulus of 112 GPa. Each 1% of volume changes a by 0.34%, b by 0.35% and c by 0.31%, and the angles too.", "The integral of the spin density's size, which is 0.56 μB per atom, changes by −3.54% when squeezed and by +3.18% when stretched, so d ln m/d ln V is 1.68. The net moment changes by −0.130 and +0.103 μB per formula unit."]}, "run_times": {"this_property": ["r²SCAN relaxation in a fixed cell, 7 runs (13 atoms, 450 k-points, spin-polarised): from 27 s (1 step) to 53 s (3 steps) on 16 vCPUs (AMD EPYC), summing to 4.7 min."]}}